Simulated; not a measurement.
{"formula": "Sc9C2Bi3", "space_group": "P-3m1", "property": "magnetic ground state among collinear orders", "method": {"name": "r²SCAN", "program": "dft", "known_error": "On metals with no moment on V to Ni or in an f shell in our tests, it told rightly whether a magnet has a net moment or is an antiferromagnet in 4 of 7, gave moments to 7 of 18 that have no magnetic order, and made weak magnets' moments several times too large. Its competing phases and elements may have used any of our builds. Put on one zero, their energies agreed within 0.13 meV per atom in nine of ten, but about one magnetic run in fifty ended in another state."}, "notes": ["The moments are spins alone, and a site's is that within a sphere whose radius is about 0.4 of its atom's shortest bond.", "A label such as Sc2 counts that element's sites, in the structure's order.", "The values with spin–orbit coupling rest on a further run, with no atom moved and the spins started along c. All the others leave it out."], "caution": "Some of these results are doubtful; see the notes after them.", "structure": {"cell": {"a": 6.453, "c": 7.908}, "sites": [["Sc", "3e", 0.5, 0, 0], ["Sc", "6i", 0.1677, 0.8323, 0.3309], ["C", "2d", "1/3", "2/3", 0.1647], ["Bi", "1a", 0, 0, 0], ["Bi", "2d", "1/3", "2/3", 0.6631]], "relaxed_in": "r²SCAN", "starting_structure": "a calculated one from the Alexandria database"}, "values": {"magnetic_order": "antiferromagnetic", "kind_of_order_is_decided_in_this_method": true, "net_moment_μB_per_formula_unit": 0.0, "site_moments_μB": {"Sc2": [0.24, -0.24], "C": [0.04, -0.04]}, "with_spin_orbit": {"sizes_of_spin_moments_μB": {"Sc": {"from": 0.0, "to": 0.25}}}, "without_it_on_the_same_k_points": {"sizes_of_spin_moments_μB": {"Sc": {"from": 0.0, "to": 0.24}}}, "list_of_orders": [{"order": "the ground state's order (spins opposed in none of the Sc2–Sc2 pairs at 3.21 Å, all at 5.56 Å, none at 5.59 Å and none at 5.61 Å)", "energy_meV_per_magnetic_atom": -4.1}, {"order": "parallel spins", "energy_meV_per_magnetic_atom": 0}, {"order": "spins opposed in 2/3 of the Sc2–Sc2 pairs at 3.21 Å, none at 5.56 Å, 2/3 at 5.59 Å and 2/3 at 5.61 Å", "energy_meV_per_magnetic_atom": 3.1}, {"order": "no moments", "energy_meV_per_magnetic_atom": 14.3}]}, "ground_state": {"method": "r²SCAN", "program": "dft", "energy_above_hull_meV_per_atom": 40}, "notes_on_the_results": {"notes": ["By their coarse meshes of k-points, the list's energies can be several meV off.", "Spins are parallel out to 4.60 Å, and opposed in all of the Sc2–Sc2 pairs at 5.56 Å and in none at 5.59 Å. The spins form (001) layers 2.7 to 5.2 Å apart, two up and two down. DFT often gives a metal weak moments that the real one lacks, so this one's may not be real.", "This is the lowest state found from 14 collinear starts. The list's distances and energies, per magnetic atom, are from rougher runs with fewer k-points, on the structure relaxed from parallel spins. With the two compared states relaxed and with the full k-points, this state lies 4.1 meV per magnetic atom below parallel spins. The atoms that count as magnetic here are 2/3 of the Sc."]}}